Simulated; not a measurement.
{"formula": "Hf4RuZn3", "space_group": "P4/mmm", "property": "relaxed structure and formation energy", "method": {"name": "r²SCAN", "program": "dft", "known_error": "On alloys and other crystals with few anions or none in our tests, it missed measured formation enthalpies by 0.05 eV per atom and volumes by 1.5% on average. Its competing phases and elements may have used any of our builds. Put on one zero, their energies agreed within 0.13 meV per atom in nine of ten, but about one magnetic run in fifty ended in another state."}, "notes": ["A learned potential took the relaxation's first steps, and DFT finished it. No distortion of lower symmetry was looked for, except any that an order of spins or orbitals brings, so the crystal may be unstable against one.", "The values with spin–orbit coupling rest on a further run, with no atom moved. All the others leave it out.", "The hull is built from a list of measured and predicted phases of these elements, in the same method. Most of those were relaxed by a learned potential and then loosely by DFT, which in a few left the potential's cell as it was.", "In our tests the cohesive energies of 22 transition metals missed by 0.4 eV per atom on average, and a compound carries its elements' errors in proportion.", "The states at the Fermi level are averaged over about 0.1 eV.", "A label such as Hf1 counts that element's sites, in the structure's order.", "The formation energy is relative to hcp Hf, hcp Ru and hcp Zn.", "Our list of phases has no other structure of this formula, so none was compared."], "structure": {"cell": {"a": 3.257, "c": 13.151}, "sites": [["Hf", "2g", 0, 0, 0.1217], ["Hf", "2g", 0, 0, 0.3744], ["Ru", "1c", 0.5, 0.5, 0], ["Zn", "1d", 0.5, 0.5, 0.5], ["Zn", "2h", 0.5, 0.5, 0.2496]], "relaxed_in": "r²SCAN", "before_relaxation": {"source": "a calculated one from the Alexandria database", "space_group": "P4/mmm", "cell": {"a": 3.284, "c": 13.202}, "sites": [["Hf", "2g", 0, 0, 0.1206], ["Hf", "2g", 0, 0, 0.3742], ["Ru", "1c", 0.5, 0.5, 0], ["Zn", "1d", 0.5, 0.5, 0.5], ["Zn", "2h", 0.5, 0.5, 0.2494]]}}, "values": {"formation_energy_eV_per_atom": -0.379, "energy_above_hull_meV_per_atom": 22, "cohesive_energy_eV_per_atom": 4.9, "band_gap_eV": 0.0, "states_at_fermi_level_per_eV_per_atom": 0.27, "unenhanced_sommerfeld_coefficient_mJ_per_K2_per_mol_of_atoms": 0.64, "density_g_per_cm3": 12.03, "volume_Å3_per_atom": 17.44, "magnetic_order": "none", "formation_energy_with_spin_orbit_eV_per_atom": -0.382, "band_gap_with_spin_orbit_eV": 0.0, "states_at_fermi_level_with_spin_orbit_per_eV_per_atom": 0.26, "dimensions_of_bonding": 3, "is_polar": false, "nearest_neighbours_Å": {"Hf–Ru": 2.8, "Hf–Zn": 2.83}, "neighbours": {"Hf1": "4 Ru at 2.80 Å, 4 Zn at 2.85 Å and 6 Hf (1 at 3.20, 4 at 3.26 and 1 at 3.32 Å)", "Hf2": "8 Zn at 2.83 Å and 6 Hf (4 at 3.26, 1 at 3.30 and 1 at 3.32 Å)", "Ru": "8 Hf at 2.80 Å, 4 Ru at 3.26 Å and 2 Zn at 3.28 Å", "Zn1": "8 Hf at 2.83 Å and 6 Zn (4 at 3.26 and 2 at 3.29 Å)", "Zn2": "8 Hf (4 at 2.83 and 4 at 2.85 Å), 5 Zn (4 at 3.26 and 1 at 3.29 Å) and 1 Ru at 3.28 Å"}, "lowest_mixture_of_other_formulas": [{"formula": "Hf6Zn7", "space_group": "R-3m", "share_of_atoms": 0.609, "formation_energy_eV_per_atom": -0.256, "structure_is_from": "OQMD"}, {"formula": "HfRu", "space_group": "Pm-3m", "share_of_atoms": 0.25, "formation_energy_eV_per_atom": -0.864, "structure_is_from": "the Materials Project"}, {"formula": "Hf2Zn", "space_group": "I4/mmm", "share_of_atoms": 0.141, "formation_energy_eV_per_atom": -0.202, "structure_is_from": "the Materials Project"}], "energy_above_that_mixture_meV_per_atom": 22}, "notes_on_the_results": {"notes": ["No lower state came from starting with parallel or opposed spins.", "It has no gap, as the valence and conduction bands overlap, by at least 0.39 eV.", "With spin–orbit coupling it has no gap, as the valence and conduction bands overlap by at least 0.33 eV. Without it there is none, as they overlap by at least 0.39 eV. The two overlaps come from different k-points, so a change in them needn't all be the coupling's."]}, "run_times": {"relaxation_and_ground_state": ["The learned potential PET-MAD, first guess at the structure, which DFT may not use (8 atoms): 16 s on 4 vCPUs (AMD EPYC).", "r²SCAN single point, 9 runs: from 8 s (8 atoms, 256 k-points, light settings) to 29 s (16 atoms, 128 k-points, spin-polarised, light settings) on 4 vCPUs (AMD EPYC), summing to 2.8 min.", "r²SCAN single point (16 atoms, 128 k-points, spin-polarised, light settings): 16 s on 16 vCPUs (AMD EPYC).", "r²SCAN relaxation (8 atoms, 256 k-points, 6 steps): 19 s on 4 vCPUs (AMD EPYC).", "r²SCAN single point with band energies, 3 runs (8 atoms, 288 k-points): from 13 s (bands at 23 k-points) to 23 s (bands at 169 k-points) on 4 vCPUs (AMD EPYC), summing to 53 s.", "r²SCAN single point with band energies (8 atoms, 288 k-points, bands at 521 k-points): 13 s on 16 vCPUs (AMD EPYC).", "r²SCAN single point with density of states (8 atoms, 243 k-points, 1,944-point k-mesh for the density of states): 20 s on 4 vCPUs (AMD EPYC).", "r²SCAN+SOC single point with density of states (8 atoms, 243 k-points, 1,944-point k-mesh for the density of states): 30 s on 16 vCPUs (AMD EPYC).", "r²SCAN+SOC single point with band energies (8 atoms, 243 k-points, bands at 12 k-points): 13 s on 16 vCPUs (AMD EPYC).", "Together these used 38 vCPU-minutes."]}}